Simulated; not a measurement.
{"formula": "Mg3Pd3Sn", "space_group": "Cmmm", "property": "electric field gradients and quadrupole couplings", "method": {"name": "r²SCAN", "program": "our DFT code", "known_error": "In our tests on 74 crystals, 83 quadrupole couplings of various elements lay typically 10% from the measured ones, and within 25% four times in five, though small ones can be far off."}, "notes": ["The gradients are for atoms at rest. Vzz is the tensor's principal value of largest size. A coupling is the size of eQVzz/h, for the isotope's tabulated quadrupole moment Q (Stone, IAEA, INDC(NDS)-0833, 2021). A site's number counts its element's sites in the structure's order.", "Spin–orbit coupling is left out, which can move the gradients at and beside Sn. In our tests it moved some heavy elements' by next to nothing, and Bi's in Bi₂Se₃ by over half."], "caution": "Some of these results are doubtful; see the notes after them.", "values": {"sites": {"Mg1": {"Vzz_1e21_V_per_m2": -1.9, "asymmetry": 0.86, "Vzz_axis": "along b", "isotope": "25Mg", "quadrupole_coupling_size_MHz": 9.12, "highest_NQR_line_MHz": 2.47}, "Mg2": {"Vzz_1e21_V_per_m2": 1.66, "asymmetry": 0.96, "Vzz_axis": "along b", "isotope": "25Mg", "quadrupole_coupling_size_MHz": 7.99, "highest_NQR_line_MHz": 2.12}, "Mg3": {"Vzz_1e21_V_per_m2": 0.94, "asymmetry": 0.95, "Vzz_axis": "along b", "isotope": "25Mg", "quadrupole_coupling_size_MHz": 4.51, "highest_NQR_line_MHz": 1.2}, "Pd1": {"Vzz_1e21_V_per_m2": -2.09, "asymmetry": 0.87, "isotope": "105Pd", "quadrupole_coupling_size_MHz": 33.4, "highest_NQR_line_MHz": 9.02}, "Pd2": {"Vzz_1e21_V_per_m2": 4.43, "asymmetry": 0.71, "isotope": "105Pd", "quadrupole_coupling_size_MHz": 70.8, "highest_NQR_line_MHz": 19.6}, "Sn": {"Vzz_1e21_V_per_m2": -7.57, "asymmetry": 0.51}}}, "structure": {"cell": {"a": 9.116, "b": 9.099, "c": 6.12}, "sites": [["Mg", "4g", 0.248, 0, 0], ["Mg", "4i", 0, 0.2421, 0], ["Mg", "4j", 0, 0.2595, 0.5], ["Pd", "4k", 0, 0, 0.2628], ["Pd", "8m", 0.25, 0.25, 0.2456], ["Sn", "4h", 0.2622, 0, 0.5]], "relaxed_in": "r²SCAN", "starting_structure": "a calculated one from the Alexandria database"}, "ground_state": {"method": "r²SCAN", "program": "our DFT code", "energy_above_hull_meV_per_atom": 49, "magnetic_order": "none"}, "notes_on_the_results": {"notes": ["The gradient at Pd1 and Pd2 is what is left of large parts that cancel. In our repeats of gradients over 0.3 × 10²¹ V/m² that passed our other checks, our DFT code's and VASP's sizes differed by over a quarter at 3 of 36 sites of Pd and 12 of 55 of Pt.", "At Pd1, Pd2 and Sn, a coarser mesh of k-points may change the gradient by up to a quarter, or by 0.04 × 10²¹ V/m² where it is small.", "Where the asymmetry is near 1, Vzz's sign and axis say little."]}, "run_times": {"this_property": ["Our DFT code, r²SCAN single point with electric field gradients, 2 runs (14 atoms): 16 s (360 k-points) and 19 s (700 k-points) on 16 vCPUs (Intel Xeon)."]}}